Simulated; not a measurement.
{"material": "amorphous Al₄₅Y₃₇Si₁₈ oxynitride with 31% N", "family": "silicate glasses and oxynitrides", "design": {"base": "Al", "second": "Si", "second_percent": 18, "third": "Y", "third_percent": 37, "fourth": null, "fourth_percent": 0, "nitrogen": 31}, "nominal_atomic_percent": {"Al": 18.93, "N": 17.96, "O": 39.97, "Si": 7.57, "Y": 15.57}, "method": "One cell of this glass, which learned potentials quenched from the melt and DFT then relaxed. One cell's values scatter about the glass's. Springs kept the hot anions from pairing. So fast a quench leaves more disorder than a real glass has, and the composition may really crystallise or unmix. VASP then calculated the cells in r²SCAN+rVV10 at one k-point, without spin. A cell counts as relaxed if no force is over 0.15 eV/Å. A learned potential proposes how the ions follow a strain or a field, and directions in which it slides are pinned. That can leave one cell's modulus a fifth too high. The moduli are Voigt's averages, an upper bound. Neighbours are counted within 1.32 times the cation's usual distance to its three nearest anions, and their means are over the cations. The mean bond length averages each kind of bond's median. The formation energy is from the elements' crystals and molecules, whose runs had their own cutoff and k-meshes, with no correction. The electrons' responses are plain r²SCAN's. The spectrum is of independent electrons on a finer mesh, with the empty bands raised by HSE06's shift. Tauc's line is fitted where α is 30,000 to 200,000 per cm, and no gap is given where it ends well below the cells' lowest transitions. The index is at 633 nm, from ε∞ in a finite field, with that spectrum's dispersion.", "check_against_measurements": {"summary": "Against measurements on dense films and bulk glasses of oxides and oxynitrides, this method's mean error, and its root-mean-square error in a change, were: density 1% low and 5% (45 cases); Young's modulus 18% low and 21% (29 cases); index 1% high and 3% (34 cases); dielectric constant κ 3% low and 37% (76 cases); Tauc gap 13% low and 23% (31 cases, and 1 with no value). Over amorphous materials of all sorts, they were 1% high and 2% for 50 bond lengths, and 1% high and 13% for 53 coordination numbers. No formation energy or thermal conductivity was compared.", "properties": {"density": {"bar": "met", "least_change_taken_as_resolved": "12%"}, "Young's modulus": {"bar": "missed, with an error in a change of 21% (23% among films), against a bar of 11% and 64% for predicting no change", "least_change_taken_as_resolved": "26%"}, "refractive index": {"bar": "missed, with an error in a change of 4.1% among films, against a bar of 3.5% and 19% for predicting no change", "least_change_taken_as_resolved": "7%"}, "dielectric constant κ": {"bar": "missed, with an error in a change of 37% (45% among films), against a bar of 15% and 90% for predicting no change", "least_change_taken_as_resolved": "57%"}, "Tauc gap": {"bar": "missed, with an error in a change of 23%, against a bar of 9% and 39% for predicting no change", "least_change_taken_as_resolved": "26%"}, "mean bond length": {"bar": "missed, with an error in a change of 2.7% among films, against a bar of 2% and 22% for predicting no change", "least_change_taken_as_resolved": "4%"}, "mean coordination number": {"bar": "missed, with an error in a change of 13% (15% among films), against a bar of 10% and 69% for predicting no change", "least_change_taken_as_resolved": "17%"}}}, "atoms_in_the_cell": {"Al": 18, "N": 17, "O": 38, "Si": 7, "Y": 15}, "density_g_per_cm3": 3.805, "youngs_modulus_gpa": 128.021, "mean_coordination": 4.775, "mean_bond_length_angstrom": 2.031, "formation_energy_ev_per_atom": -2.769, "bulk_modulus_gpa": 101.197, "shear_modulus_gpa": 49.653, "failures": [], "structure_from_the_learned_potential": {"cubic_cell_side_angstrom": 10.783, "positions_angstrom": {"Al": [[1.679, 0.174, 1.353], [9.787, 9.702, 1.672], [1.372, 8.246, 6.333], [5.867, 4.041, 7.975], [5.796, 6.924, 7.033], [0.502, 0.019, 4.126], [10.024, 9.955, 6.774], [8.361, 10.47, 4.215], [10.555, 6.747, 1.683], [10.027, 8.136, 4.271], [7.537, 9.997, 10.636], [3.523, 9.893, 2.951], [5.286, 3.846, 1.361], [3.896, 5.97, 9.64], [0.31, 2.987, 5.502], [4.371, 9.197, 10.505], [7.538, 8.833, 6.294], [6.443, 5.578, 9.891]], "N": [[8.767, 6.177, 1.69], [10.217, 6.382, 4.61], [0.379, 10.176, 0.423], [0.968, 3.094, 7.256], [7.101, 0.997, 4.014], [3.887, 8.131, 3.476], [2.036, 6.702, 5.339], [4.284, 0.567, 3.684], [5.749, 10.361, 10.061], [9.739, 0.153, 3.12], [4.685, 2.668, 8.328], [8.114, 8.931, 1.241], [8.216, 0.912, 0.385], [5.27, 5.802, 8.362], [0.279, 9.374, 5.331], [5.407, 1.0, 6.245], [3.59, 7.497, 10.615]], "O": [[2.5, 5.021, 9.159], [7.448, 6.931, 10.25], [4.712, 6.751, 5.622], [3.251, 9.885, 9.225], [1.269, 5.989, 2.566], [9.413, 3.214, 5.9], [9.189, 5.683, 7.784], [3.119, 8.805, 6.175], [3.368, 10.089, 1.078], [8.541, 10.653, 6.029], [2.18, 1.898, 1.257], [7.202, 5.504, 3.8], [1.01, 1.641, 4.633], [6.862, 3.973, 6.57], [6.041, 9.538, 5.133], [7.015, 3.934, 1.695], [1.278, 4.281, 4.708], [8.308, 8.687, 4.367], [9.088, 8.498, 7.074], [7.194, 7.035, 5.985], [1.824, 10.453, 3.028], [0.162, 6.995, 10.755], [9.163, 3.816, 3.077], [2.878, 1.024, 7.105], [10.282, 3.099, 10.186], [6.164, 8.567, 7.575], [1.745, 1.667, 9.386], [8.317, 1.769, 8.273], [10.532, 8.3, 2.56], [0.251, 0.396, 7.651], [7.107, 4.057, 9.352], [5.113, 2.359, 0.535], [8.815, 9.636, 9.403], [0.825, 8.118, 7.995], [6.116, 7.111, 1.758], [3.991, 4.261, 2.476], [3.661, 3.169, 5.742], [5.001, 5.177, 0.141]], "Si": [[5.642, 0.351, 4.633], [8.083, 4.898, 2.565], [7.641, 7.339, 1.1], [1.447, 1.55, 7.764], [3.46, 7.622, 5.041], [0.951, 5.847, 4.236], [4.215, 2.05, 6.812]], "Y": [[9.41, 7.485, 8.95], [2.505, 4.7, 6.862], [6.32, 7.552, 3.933], [7.584, 1.93, 6.18], [9.951, 0.716, 9.802], [8.53, 5.323, 5.612], [6.773, 1.846, 9.868], [4.576, 9.973, 7.445], [1.556, 8.539, 10.007], [3.769, 1.156, 10.233], [8.341, 1.919, 2.338], [2.986, 2.424, 3.563], [9.414, 3.673, 8.292], [1.431, 3.539, 10.546], [3.813, 6.496, 1.866]]}}, "structure_relaxed_by_dft": {"cubic_cell_side_angstrom": 10.769, "positions_angstrom": {"Al": [[1.677, 0.183, 1.359], [9.78, 9.681, 1.67], [1.373, 8.23, 6.321], [5.854, 4.036, 7.968], [5.794, 6.91, 7.021], [0.505, 0.012, 4.126], [10.015, 9.931, 6.782], [8.346, 10.458, 4.218], [10.538, 6.729, 1.677], [10.014, 8.123, 4.269], [7.534, 9.983, 10.598], [3.524, 9.885, 2.943], [5.273, 3.838, 1.358], [3.877, 5.966, 9.628], [0.314, 2.982, 5.485], [4.359, 9.204, 10.492], [7.536, 8.817, 6.28], [6.424, 5.572, 9.882]], "N": [[8.755, 6.159, 1.671], [10.206, 6.368, 4.597], [0.373, 10.167, 0.429], [0.973, 3.091, 7.231], [7.093, 1.004, 4.011], [3.889, 8.123, 3.467], [2.038, 6.687, 5.312], [4.275, 0.576, 3.686], [5.742, 10.353, 10.023], [9.727, 0.145, 3.116], [4.681, 2.661, 8.33], [8.12, 8.912, 1.212], [8.207, 0.905, 0.388], [5.252, 5.793, 8.356], [0.281, 9.356, 5.323], [5.407, 1.006, 6.241], [3.586, 7.498, 10.599]], "O": [[2.485, 5.001, 9.17], [7.435, 6.922, 10.223], [4.715, 6.736, 5.611], [3.239, 9.882, 9.209], [1.263, 5.96, 2.543], [9.405, 3.214, 5.887], [9.171, 5.684, 7.784], [3.125, 8.778, 6.184], [3.365, 10.09, 1.076], [8.529, 10.628, 6.032], [2.164, 1.913, 1.271], [7.208, 5.482, 3.798], [1.012, 1.631, 4.63], [6.857, 3.97, 6.571], [6.035, 9.526, 5.124], [6.997, 3.923, 1.697], [1.287, 4.265, 4.681], [8.298, 8.675, 4.36], [9.087, 8.462, 7.049], [7.189, 7.019, 5.97], [1.82, 10.421, 3.026], [0.161, 6.986, 10.737], [9.175, 3.802, 3.056], [2.879, 1.025, 7.12], [10.254, 3.117, 10.194], [6.176, 8.551, 7.565], [1.71, 1.689, 9.389], [8.306, 1.77, 8.266], [10.512, 8.276, 2.557], [0.249, 0.4, 7.641], [7.088, 4.055, 9.341], [5.1, 2.347, 0.543], [8.814, 9.652, 9.357], [0.822, 8.113, 7.981], [6.115, 7.088, 1.758], [3.974, 4.258, 2.472], [3.66, 3.17, 5.739], [4.979, 5.162, 0.141]], "Si": [[5.634, 0.356, 4.632], [8.08, 4.881, 2.551], [7.635, 7.324, 1.088], [1.44, 1.557, 7.763], [3.463, 7.61, 5.03], [0.951, 5.831, 4.215], [4.214, 2.05, 6.814]], "Y": [[9.396, 7.485, 8.945], [2.501, 4.698, 6.858], [6.321, 7.527, 3.927], [7.586, 1.932, 6.174], [9.947, 0.739, 9.789], [8.524, 5.312, 5.612], [6.757, 1.835, 9.86], [4.593, 9.963, 7.448], [1.549, 8.541, 9.995], [3.75, 1.18, 10.194], [8.341, 1.902, 2.333], [2.978, 2.436, 3.566], [9.388, 3.676, 8.296], [1.411, 3.566, 10.594], [3.797, 6.484, 1.859]]}}, "run_times": ["melt and quench on the learned potential PET-MAD-S 1.6 (with VASP's single points, to correct its pressure), 6 runs (95 to 100 atoms): 6,523 to 12,096 s each on 4 vCPUs (AMD EPYC).", "r²SCAN+rVV10 relaxation in VASP, 6 runs (95 to 100 atoms): 328 to 1,063 s each on 16 vCPUs (AMD EPYC, Intel Xeon).", "r²SCAN response to a field in VASP, 4 runs (95 to 100 atoms): 814 to 2,170 s each on 16 vCPUs (AMD EPYC, Intel Xeon).", "r²SCAN+rVV10 force constants in VASP, 4 runs (95 to 100 atoms): 464 to 893 s each on 16 vCPUs (AMD EPYC).", "r²SCAN+rVV10 elastic constants in VASP, 6 runs (95 to 100 atoms): 725 to 1,142 s each on 16 vCPUs (AMD EPYC).", "HSE06 levels in VASP, 4 runs (95 to 100 atoms): 112 to 223 s each on 16 vCPUs (AMD EPYC, Intel Xeon).", "r²SCAN optical spectrum in VASP, 4 runs (95 to 100 atoms): 578 to 879 s each on 16 vCPUs (AMD EPYC, Intel Xeon)."]}